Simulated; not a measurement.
{"material": "amorphous Si₁₅Ge₅Te₄₅S₃₅", "nominal_atomic_percent": {"Ge": 5.0, "S": 35.0, "Si": 15.0, "Te": 45.0}, "how_its_cells_were_made": "A learned potential (a NEP) cooled 6 melts of about 100 atoms (starting temperature 1200 K) at 0.7 K/ps, under 0.3 GPa, and another, PET-MAD, annealed them. VASP, in r²SCAN+rVV10 without spin, then relaxed each glass's atoms and volume at 0 K. The melts were cooled under a load, which was chosen to bring six trial glasses near their measured densities. So fast a quench leaves more disorder than a real glass has, and the composition may really crystallise or unmix.", "caution": "Some of these results are doubtful; see the notes after them.", "cells": 6, "density": {"method": "The volume that VASP's r²SCAN+rVV10 gave after the learned potential's quench.", "known_error": "It was about 4% under the measured density in 32 chalcogenide glasses and films.", "g_per_cm3": 3.93}, "thermal_conductivity": {"method": "Calculated by the harmonic theory of Allen and Feldman, in r²SCAN+rVV10 without spin, by our plane-wave PAW DFT code. That relaxed each cell's atoms again at its volume, to 0.003 eV/Å, and found its force constants by perturbation theory, at 300 eV and Γ. They were interpolated to 4×4×4 wavevectors, with the long-ranged forces of the Born charges. Those forces are left out in cells 1, 4, 5 and 6, and the levels there are smeared by 0.05 eV. A mode's diffusivity sums its couplings to the others by the heat flux, and we gave that sum's delta function a Gaussian's standard deviation of 0.45 to 0.48 meV, which is four spacings of the lower half of the modes. The modes have Bose–Einstein statistics, and the structure is frozen at every temperature. Anharmonicity, the long free paths of sound waves, any electrons' heat and a film's interfaces are left out.", "known_error": "It usually reads low, and it failed its check on changes. For about 35 chalcogenide glasses and films at room temperature, it gave a median of about 0.75 of the measured value, and 0.6 to 1.15 for eight in ten. Most bulk selenides read about 0.7, as did Ge₂Sb₂Te₅, the best-measured film, while one laboratory's films and two Te-rich glasses mostly read high. It followed the changes among bulk Ge–Ga–Se glasses, but among like tellurides it did worse than assuming none. Other temperatures are unchecked, and many such glasses soften or crystallise below 600 K.", "numerical_tests": "In tests on about ten chalcogenide cells, another k-point moved the value at 300 K by up to 4%, and the recommended 500 eV by about 1% at most. Leaving out the Born charges' forces lowered it by 2 to 6%. VASP's force constants, with our own sum, gave 7% more in one cell. Twice the atoms moved GeSe₂'s by −1 ± 3%.", "cautions": ["Some of these results are doubtful; see the notes after them."], "at_300_k_w_per_m_k": 0.129, "its_standard_error_over_the_cells": 0.004, "by_cell_at_300_k_w_per_m_k": {"1": 0.131, "2": 0.113, "3": 0.134, "4": 0.125, "5": 0.129, "6": 0.145}, "thermal_diffusivity_at_300_k_mm2_per_s": 0.113, "by_temperature_w_per_m_k": {"100 K": 0.114, "150 K": 0.122, "200 K": 0.126, "250 K": 0.128, "300 K": 0.129, "400 K": 0.131, "500 K": 0.132, "600 K": 0.132}, "notes_on_the_results": {"cautions": ["In cells 1, 2 and 3, some interpolated modes away from Γ are imaginary, and are left out.", "In cells 2 and 6, halving or doubling the Gaussian changes the value at 300 K by 10 to 11%.", "Cell 4: Its response to a field was very uneven, or off by over 10% by the program's estimate, so it was run again without the field.", "Cell 6: Its response to a field was very uneven, or off by over 10% by the program's estimate, so it was run again without the field."]}}, "minimum_thermal_conductivity": {"method": "Cahill and Pohl's formula, for comparison, with the speeds of sound from Voigt's averages of VASP's r²SCAN+rVV10 elastic constants. For those a learned potential proposed how the ions follow a strain.", "known_error": "It reads high. For about 35 chalcogenides, the value at 300 K was a median 1.3 times the measured one, and 1.1 to 2.1 for eight in ten. Such cells' Young's moduli average about 14% under the measured ones, so the speeds are probably a little low.", "longitudinal_and_transverse_speeds_km_per_s": [2.22, 1.2], "at_300_k_w_per_m_k": 0.25, "at_high_temperature_w_per_m_k": 0.25}, "thermodynamics": {"method": "Our harmonic sums over the same r²SCAN+rVV10 modes of our DFT code, at constant volume.", "known_error": "They weren't checked against measurements. They leave out anharmonicity, expansion, the glass transition and the configurational entropy.", "heat_capacity_j_per_g_k": {"100 K": 0.202, "150 K": 0.241, "200 K": 0.265, "250 K": 0.282, "300 K": 0.293, "400 K": 0.305, "500 K": 0.312, "600 K": 0.316}, "vibrational_entropy_at_300_k_j_per_k_and_mole_of_atoms": 38.4, "zero_point_energy_mev_per_atom": 36.2}, "vibrations": {"method": "Our sums over the same harmonic r²SCAN+rVV10 modes and Allen–Feldman diffusivities of our DFT code, with the cells pooled. A participation ratio is 1 where all atoms share a mode's energy equally.", "known_error": "They weren't checked against measurements. In four cells of various glasses, VASP's wavenumbers agreed within about 5 cm⁻¹ (root mean square). So small a cell describes the lowest band poorly, and overstates a localised mode's participation ratio.", "columns": ["per cent of the modes", "their mean diffusivity in mm²/s", "per cent of the conductivity at 300 K", "their mean participation ratio at Γ", "per cent of the infrared intensity at Γ, by the Born charges of cells 2 and 3"], "by_wavenumber_per_cm": {"0 to 50": [17.8, 0.256, 45.2, 0.32, 1.2], "50 to 100": [21.4, 0.145, 30.4, 0.31, 3.0], "100 to 150": [13.8, 0.087, 11.5, 0.23, 3.6], "150 to 200": [14.7, 0.048, 6.7, 0.19, 3.6], "200 to 250": [5.8, 0.043, 2.2, 0.14, 2.6], "250 to 300": [2.0, 0.028, 0.5, 0.13, 1.7], "300 to 350": [3.0, 0.014, 0.3, 0.1, 2.8], "350 to 400": [4.7, 0.02, 0.7, 0.11, 8.6], "400 to 450": [5.2, 0.017, 0.6, 0.1, 10.4], "450 to 500": [2.3, 0.025, 0.4, 0.1, 25.9], "500 to 550": [3.5, 0.046, 1.0, 0.1, 21.6], "550 to 600": [4.7, 0.021, 0.5, 0.09, 12.8], "600 to 650": [1.1, 0.005, 0.0, 0.07, 2.1]}}, "notes_on_the_results": {"caution": ["Some or all of this glass's cells have partly unmixed, into domains about as wide as a cell. So the values can depend on the cell's size, and needn't be a uniform glass's. "]}, "run_times": ["r²SCAN+rVV10 relaxation, perturbation theory and Allen–Feldman sums in our DFT code, 4 runs (100 atoms): 732 to 829 s each on 16 vCPUs (AMD EPYC).", "r²SCAN+rVV10 relaxation, perturbation theory with a field and Allen–Feldman sums in our DFT code, 4 runs (100 atoms): 730 to 852 s each on 16 vCPUs (AMD EPYC)."]}